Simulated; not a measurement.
{"formula": "SrMo(PO4)2", "space_group": "P-1", "property": "altermagnetism and spin splitting", "method": {"name": "r²SCAN+U (U = 2.7 eV on Mo)", "program": "dft", "known_error": "Its classing of a given order agreed with a second analysis for all 137 antiferromagnets in our tests, so it is as sure as the calculated order and structure."}, "notes": ["These values belong to the calculated collinear order, which may well not be the real one, and another order would have others.", "The remaining notes are on the crystal's structure and ground state.", "The gap in r²SCAN+U may be too narrow, but a U on Mo or W can also open a gap in a crystal that is really a metal.", "r²SCAN+U can choose the wrong magnetic order, or give one to a crystal that really has none."], "caution": "The crystal's structure or ground state is in some doubt; see the notes after the results.", "structure": {"cell": {"a": 5.503, "b": 7.128, "c": 9.013, "alpha": 106.63, "beta": 97.98, "gamma": 100.36}, "sites": [["Sr", "2i", 0.2068, 0.2768, -0.0041], ["Mo", "2i", 0.1405, 0.8437, 0.5785], ["P", "2i", 0.1218, 0.5144, 0.7559], ["P", "2i", 0.3625, 0.0341, 0.2954], ["O", "2i", 0.086, 0.5705, 0.1716], ["O", "2i", 0.0703, 0.7215, 0.7404], ["O", "2i", 0.1074, 0.3724, 0.5866], ["O", "2i", 0.1609, 0.979, 0.3942], ["O", "2i", 0.2253, 0.0095, 0.1327], ["O", "2i", 0.3756, 0.5485, 0.859], ["O", "2i", 0.4229, 0.0863, 0.7103], ["O", "2i", 0.4736, 0.7549, 0.6018]], "relaxed_in": "r²SCAN+U (U = 2.7 eV on Mo)", "starting_structure": "a calculated one from the Alexandria database"}, "values": {"is_altermagnet": false, "largest_spin_moment_within_a_sphere_μB": 1.09}, "ground_state": {"method": "r²SCAN+U", "program": "dft", "energy_above_hull_meV_per_atom": 98, "magnetic_order": "antiferromagnetic"}, "notes_on_the_results": {"notes": ["In the calculated order, spins are opposed in all of the Mo–Mo pairs at 3.44 Å and in all at 4.59 Å. The real crystal's pattern can be another.", "It isn't an altermagnet, since an inversion takes one spin's atoms to the other's, which makes the two spins' bands the same at every k-point. None of the orders that were searched is one.", "The remaining notes are on the crystal's structure and ground state.", "A U works against bonds between atoms of Mo or W, and favours moments in their place. In this crystal, atoms of Mo or W have moments, and their polyhedra share edges or faces. Not all such neighbours really bond. But if these do, their moments, their couplings and the gap may be false, and a form with shorter bonds may be more stable. An oxide may also seem much more stable than it is: of 36 with such moments, the U lowered the energy above the hull in 28, and by over 100 meV per atom in 11."]}}